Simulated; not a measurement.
{"formula": "InSe", "space_group": "R3m", "property": "band gap under pressure", "method": {"name": "r²SCAN+rVV10, from cells of slightly less and more volume with the shape and atoms relaxed, at 0 K", "program": "dft", "known_error": "In our tests of r²SCAN on nine mostly stiff crystals without moments, the gap's dE/d ln V was on average 1.0 eV from the measured one and its dE/dP 7 meV per GPa, though a soft crystal's error per GPa can be many times that."}, "notes": ["Its molecules, chains or layers are only weakly bound to one another, so the modulus, and any slope per GPa, is rough."], "caution": "Some of these results are doubtful; see the notes after them.", "structure": {"cell": {"a": 4.019, "c": 25.252}, "sites": [["In", "3a", 0, 0, 0], ["In", "3a", 0, 0, 0.1103], ["Se", "3a", 0, 0, 0.2832], ["Se", "3a", 0, 0, 0.4938]], "relaxed_in": "r²SCAN+rVV10", "starting_structure": "a calculated one from the Materials Project"}, "values": {"gap_slope_with_pressure_meV_per_GPa": -24.7, "gap_slope_with_log_volume_eV": 0.63, "least_direct_gap_slope_with_log_volume_eV": 0.63, "hydrostatic_bulk_modulus_GPa": 25.5}, "measured": ["Measured: bulk modulus 24 GPa (3-layer polytype, single crystal, single-crystal X-ray diffraction under pressure).", "Measured: bulk modulus 34.6 GPa (the Reuss average, a lower bound, from the elastic constants)."], "ground_state": {"method": "r²SCAN+rVV10", "program": "dft", "energy_above_hull_meV_per_atom": 0, "band_gap_eV": 0.8, "magnetic_order": "none"}, "notes_on_the_results": {"notes": ["With 2% less and more volume (steps of 0.02 in ln V), and the shape and atoms relaxed, the pressure changes by +0.56 and −0.46 GPa, which is a bulk modulus of 25.5 GPa. Each 1% of volume changes a by 0.18% and c by 0.63%.", "The r²SCAN+rVV10 gap changes by −11 meV when squeezed and by +14 meV when stretched, so dE/d ln V is 0.63 eV and dE/dP is −24.7 meV per GPa.", "The gap stays direct, so the least direct gap has nearly the same slope.", "A slope of under 1 eV in the volume is within the method's error, so even its sign is unsure.", "The remaining notes are on the crystal's structure and ground state.", "At its size, the gap in r²SCAN+rVV10 is typically 20 to 40% too narrow, by our tests, and can be under half the real one."]}, "run_times": {"this_property": ["r²SCAN+rVV10 relaxation in a fixed cell, 7 runs (4 atoms, 392 k-points): from 27 s (1 step) to 90 s (5 steps) on 4 vCPUs (Intel Xeon), summing to 6.4 min.", "r²SCAN+rVV10 single point with band energies, 3 runs (4 atoms, 242 k-points, bands at 39 k-points): 17 to 18 s each on 4 vCPUs (Intel Xeon), summing to 52 s.", "Together these used 29 vCPU-minutes."]}}